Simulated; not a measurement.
{"formula": "KCu2VSe4", "space_group": "Ama2", "property": "band gap", "method": {"name": "HSE06, without phonons or spin–orbit coupling, but for the values that name the coupling", "program": "dft", "known_error": "In our tests on nine compounds of Cu with an early transition metal, HSE06 was usually too wide, by 0.3 eV on average, and in two such oxides of Ag it was within 0.25."}, "notes": ["Coordinates of k are in the reciprocal axes of the conventional cell."], "structure": {"cell": {"a": 7.625, "b": 18.706, "c": 5.566}, "sites": [["K", "4b", 0.25, 0.1846, 0], ["Cu", "4a", 0, 0, 0.2528], ["Cu", "4b", 0.25, 0.3921, 0.2358], ["V", "4b", 0.25, 0.3921, 0.7364], ["Se", "4b", 0.25, 0.2918, 0.5017], ["Se", "4b", 0.25, 0.4951, 0.4926], ["Se", "8c", -0.0007, 0.1092, 0.4746]], "relaxed_in": "r²SCAN", "starting_structure": "a measured one from the Crystallography Open Database"}, "values": {"band_gap_eV": 1.75, "gap_type": "indirect", "valence_top_at": "zone-boundary point k = (0, 0.5, 0.5)", "conduction_bottom_at": "Γ", "least_direct_gap_eV": 1.79, "least_direct_gap_at": "zone-boundary point k = (0, 0.5, 0.5)", "band_gap_with_spin_orbit_eV": 1.75}, "ground_state": {"method": "r²SCAN", "program": "dft", "energy_above_hull_meV_per_atom": 0, "band_gap_eV": 1.0, "magnetic_order": "none"}, "notes_on_the_results": {"notes": ["Spin–orbit coupling doesn't change the gap in r²SCAN on this structure, and so is taken not to change HSE06's."]}, "run_times": {"this_property": ["HSE06 single point with band energies (16 atoms, 48 k-points, bands at 2 k-points): 58 s on 32 vCPUs (AMD EPYC).", "r²SCAN+SOC single point with band energies (16 atoms, 24 k-points, with a search for the band edges over many further k-points): 1.8 min on 16 vCPUs (AMD EPYC).", "Together these used 60 vCPU-minutes.", "Of these, the runs added for a study of the band edges with spin–orbit coupling (methods run: r²SCAN+SOC) used 29 vCPU-minutes.", "A calculation may also rest on runs that weren't added for it."]}}